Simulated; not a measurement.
{"material": "WP₂ on BP(110)", "family": "metallic compounds on III–V and II–VI semiconductors", "design": {"semiconductor": "BP", "face": "(110)", "contact": "WP2"}, "name": "WP₂ on BP(110)", "semiconductor": "BP", "semiconductor_face": "(110)", "contact": "WP2", "contact_structure": "relaxed from COD 1537273", "contact_space_group": "Cmc2_1", "spin": "none, so any magnetic order is left out", "terminating_element": null, "segregated_element": null, "method": "Periodic cells of alternating semiconductor and contact, each with two interfaces and its own orientation of the contact, which takes the strain. The learned potential PET-MAD chose each cell's endings and arrangement. Our DFT code then relaxed all but the semiconductor's middle in r²SCAN (PAW, 480 eV). A barrier joins r²SCAN's Fermi level to the bulk's HSE06 band edges through the electrostatic potential in that middle, with spin–orbit coupling in the valence edge. It and the interface energy are means of the cell's two interfaces. The interface energy is against the bulk semiconductor and the strained contact, whose strain energy is the learned potential's, at the chemical potentials given, which are in the middle of any range that is left free, and against the pure element for any added atoms. That with no reservoir has each cell at the potentials that favour it least, of those that the two crystals allow. A relaxation has settled once its forces are under 0.12 eV/Å and the next step promises under 0.03 eV, or once they are under 0.35 eV/Å and two steps have gained under 0.03 eV.", "check_against_measurements": {"summary": "This method failed its comparison with measurements on such contacts. Against 47 published barriers of cleanly laid contacts on III–V crystals, nearly all pure metals and two on an antimony-covered face, it was 0.30 eV off (root mean square), and 0.19 eV too low on average. The difference between two contacts on one crystal was 0.22 eV off, which is worse than the 0.17 eV of predicting none, though the difference between two semiconductors under one metal did beat that. These compounds, the ordered alloys and interface energies are unchecked. So these values are this method's, and aren't known to be a real contact's.", "properties": {}}, "notes": ["every interface is clean and at 0 K; the search lets the outer 3 to 4 Å of each crystal mix, which for a reactive metal can take up most or all of the contact, as that may be only 11 Å thick", "the search is short and can miss the lowest arrangement, and the barriers have no image lowering or band bending", "the k-mesh is shifted to leave out the zone's centre, so states at a band's very edge aren't sampled; a negative barrier means that the Fermi level lies in the band, and its size is rough", "VASP supplied the band edges' small steps from the k-mesh to the true extrema, and the spin–orbit shift"], "electron_barrier_eV": 0.93, "hole_barrier_eV": 1.01, "hse06_band_gap_eV": 1.95, "interface_energy_J_per_m2": 2.16, "interface_energy_with_no_reservoir_J_per_m2": 2.33, "values_are": "means over the cells", "cells_without_a_result": 0, "barrier_standard_error_eV": 0.15, "barrier_standard_error_is": "from these cells' scatter", "chemical_potentials_against_the_elements_eV": {"B": -0.66, "P": -0.3, "W": -0.61}, "cells": [{"contact_face": "(021)", "contact_strains_percent": [4.4, -2.7], "area_angstrom2": 72.6, "formula": "B69P111W18", "electron_barrier_eV": 0.78, "hole_barrier_eV": 1.17, "interface_energy_J_per_m2": 2.16, "rough_electron_barriers_at_the_semiconductors_upper_and_lower_faces_from_the_field_in_its_middle_eV": [0.86, 0.7], "k_mesh": [4, 4, 1], "largest_force_eV_per_angstrom": 0.306, "relaxation_settled": true, "thickest_mixed_layer_angstrom": 0.0, "contact_atoms": 59, "contact_atoms_over_3.6_angstrom_from_the_semiconductors": 39, "structure_from_the_learned_potential": {"lattice_angstrom": [[-6.409, 4.532, 0.0], [-3.205, -9.064, 0.0], [2.138, 0.674, 35.081]], "species": ["P", "P", "P", "W", "W", "W", "W", "W", "W", "P", "P", "P", "P", "P", "P", "P", "P", "P", "B", "B", "P", "P", "P", "B", "B", "B", "P", "B", "P", "B", "B", "P", "P", "P", "B", "B", "P", "B", "P", "P", "P", "B", "B", "B", "P", "B", "P", "B", "P", "B", "P", "B", "P", "B", "P", "B", "P", "B", "P", "B", "P", "B", "P", "B", "P", "B", "P", "B", "P", "B", "P", "B", "P", "B", "P", "B", "P", "B", "P", "B", "P", "B", "P", "B", "P", "B", "P", "B", "P", "B", "P", "B", "P", "B", "P", "B", "P", "B", "P", "B", "P", "B", "P", "B", "P", "B", "P", "B", "P", "B", "P", "B", "P", "B", "P", "B", "P", "B", "P", "B", "P", "B", "P", "B", "P", "B", "P", "P", "B", "P", "B", "B", "P", "P", "B", "P", "B", "B", "P", "P", "B", "B", "P", "B", "P", "B", "P", "P", "P", "B", "B", "P", "B", "P", "B", "P", "P", "P", "P", "P", "P", "P", "P", "P", "P", "W", "W", "W", "W", "W", "W", "P", "P", "P", "P", "P", "P", "P", "P", "P", "P", "P", "P", "W", "W", "W", "W", "W", "W", "P", "P", "P", "P", "P", "P", "P", "P", "P"], "cartesian_positions_angstrom": [[-7.477, -0.405, -14.512], [-6.335, 2.528, -14.464], [-8.441, -3.467, -14.438], [-2.321, -2.695, -14.119], [-1.133, 0.186, -14.087], [-3.298, -5.812, -14.016], [-6.252, -4.526, -13.922], [-5.248, -1.379, -13.779], [-4.044, 1.588, -13.605], [-4.377, -3.466, -12.837], [-5.046, -6.98, -12.676], [-3.215, -0.566, -12.61], [-7.376, 1.655, -12.181], [-7.454, -5.472, -12.138], [-6.446, 3.81, -12.055], [-6.591, -0.6, -12.007], [-2.251, -5.945, -11.776], [-4.727, -3.689, -10.617], [-3.184, 0.007, -10.567], [-6.581, -4.553, -10.538], [-4.88, -7.821, -10.475], [-4.779, 1.128, -10.467], [-8.11, -3.235, -10.377], [-3.295, -8.899, -10.362], [-3.038, -4.721, -10.353], [-6.326, 0.005, -10.217], [-1.548, -3.467, -10.182], [-4.751, -2.352, -8.936], [-3.195, -1.141, -8.934], [-4.804, 2.294, -8.863], [-4.853, -6.732, -8.846], [-6.46, -5.606, -8.844], [-6.408, 3.451, -8.82], [-6.344, -1.215, -8.772], [-1.592, -2.207, -8.761], [-7.998, -2.257, -8.721], [-3.189, -5.696, -8.718], [-3.222, -0.006, -7.278], [-4.784, -3.412, -7.251], [-1.628, 1.141, -7.249], [-4.806, 1.147, -7.244], [-6.407, -4.522, -7.217], [-3.208, -9.045, -7.206], [-6.375, -0.019, -7.199], [-1.583, -3.402, -7.19], [-3.194, -4.53, -7.175], [-8.002, -3.408, -7.169], [-4.801, -2.266, -5.629], [-6.406, -5.664, -5.616], [-4.805, 2.269, -5.62], [-6.399, -1.133, -5.597], [-1.598, -2.262, -5.6], [-3.204, -5.67, -5.592], [-4.814, -6.801, -5.618], [-3.205, -1.128, -5.639], [-8.005, -2.258, -5.591], [-6.412, 3.404, -5.61], [-3.205, 0.0, -4.006], [-4.807, -3.399, -4.006], [-6.409, -4.532, -4.006], [-4.807, 1.133, -4.006], [0.0, 0.0, -4.006], [-1.602, -3.399, -4.006], [-3.205, -4.532, -4.006], [-1.602, 1.133, -4.006], [-6.409, 0.0, -4.006], [-8.012, -3.399, -4.006], [-4.807, -6.798, -2.403], [-3.205, -1.133, -2.403], [-4.807, -2.266, -2.403], [-6.409, -5.665, -2.403], [-8.012, -2.266, -2.403], [-6.409, 3.399, -2.403], [-1.602, -2.266, -2.403], [-3.205, -5.665, -2.403], [-4.807, 2.266, -2.403], [-6.409, -1.133, -2.403], [-3.205, -4.532, -0.801], [-1.602, 1.133, -0.801], [-3.205, 0.0, -0.801], [-4.807, -3.399, -0.801], [-6.409, 0.0, -0.801], [-8.012, -3.399, -0.801], [0.0, 0.0, -0.801], [-1.602, -3.399, -0.801], [-6.409, -4.532, -0.801], [-4.807, 1.133, -0.801], [-1.602, -2.266, 0.801], [-3.205, -5.665, 0.801], [-4.807, -6.798, 0.801], [-3.205, -1.133, 0.801], [-4.807, 2.266, 0.801], [-6.409, -1.133, 0.801], [-8.012, -2.266, 0.801], [-6.409, 3.399, 0.801], [-4.807, -2.266, 0.801], [-6.409, -5.665, 0.801], [0.0, 0.0, 2.403], [-1.602, -3.399, 2.403], [-3.205, -4.532, 2.403], [-1.602, 1.133, 2.403], [-6.409, -4.532, 2.403], [-4.807, 1.133, 2.403], [-6.409, 0.0, 2.403], [-8.012, -3.399, 2.403], [-3.205, 0.0, 2.403], [-4.807, -3.399, 2.403], [-8.012, -2.266, 4.006], [-6.409, 3.399, 4.006], [-1.602, -2.266, 4.006], [-3.205, -5.665, 4.006], [-4.807, -2.266, 4.006], [-6.409, -5.665, 4.006], [-4.807, 2.266, 4.006], [-6.409, -1.133, 4.006], [-4.807, -6.798, 4.006], [-3.205, -1.133, 4.006], [-6.418, -0.009, 5.632], [-8.008, -3.398, 5.598], [0.007, 0.013, 5.583], [-1.609, -3.409, 5.596], [-3.204, -0.002, 5.632], [-4.812, -3.396, 5.608], [-6.413, -4.539, 5.614], [-4.812, 1.123, 5.635], [-3.211, -4.528, 5.588], [-1.6, 1.136, 5.627], [-6.419, 3.403, 7.149], [-1.583, -2.264, 7.171], [-3.193, -5.643, 7.186], [-8.033, -2.286, 7.209], [-4.815, -2.26, 7.215], [-6.421, -5.689, 7.22], [-3.197, -1.139, 7.248], [-4.806, -6.79, 7.253], [-6.429, -1.15, 7.259], [-4.824, 2.243, 7.263], [-3.17, -4.449, 8.743], [-8.067, -3.47, 8.781], [-4.818, -3.406, 8.79], [-0.079, -0.047, 8.779], [-6.443, -4.534, 8.795], [-1.49, -3.302, 8.812], [-3.186, 0.014, 8.878], [-4.815, -7.9, 8.91], [-6.424, -0.044, 8.919], [-4.814, 1.075, 8.921], [-6.637, 2.995, 10.031], [-3.159, -5.643, 10.228], [-8.117, -2.401, 10.368], [-4.838, -2.307, 10.376], [-6.527, -5.668, 10.387], [-4.838, -6.651, 10.499], [-3.322, -1.047, 10.523], [-4.934, 2.25, 10.538], [-6.509, -1.277, 10.557], [-1.411, -1.372, 11.794], [-2.854, -4.424, 11.98], [-4.724, -3.282, 12.049], [-8.414, -3.363, 12.1], [-6.559, -4.473, 12.246], [-4.16, -0.175, 12.314], [-4.747, -7.048, 12.455], [-5.25, 1.68, 12.511], [-6.742, -0.915, 13.005], [-1.292, -3.187, 13.396], [-0.51, 0.073, 13.512], [-2.639, -6.148, 13.663], [-4.436, -1.9, 14.005], [-3.212, 1.099, 14.066], [-5.296, -5.119, 14.149], [-2.225, -1.109, 14.725], [-3.235, -4.005, 14.805], [-4.309, -7.188, 15.025], [-5.966, -3.095, 15.506], [-4.886, 0.005, 15.552], [-7.02, -6.069, 15.504], [-7.905, -2.167, 15.799], [-6.812, 0.934, 15.742], [-5.761, 3.944, 15.734], [-3.255, -4.056, 16.945], [-2.208, -1.098, 16.896], [-4.323, -7.155, 17.125], [-5.543, -4.936, 17.21], [-4.519, -1.868, 17.179], [-3.43, 1.136, 17.205], [-7.486, -0.584, 17.685], [-6.431, 2.451, 17.673], [-8.519, -3.662, 17.731], [-6.36, -2.814, 18.461], [-5.34, 0.245, 18.41], [-7.446, -5.852, 18.441], [-2.526, -6.284, 19.338], [-1.582, -3.256, 19.33], [-0.487, -0.202, 19.329], [-4.512, -5.457, 19.48], [-3.538, -2.26, 19.419], [-2.434, 0.754, 19.513]]}, "structure_relaxed_in_r2scan": {"lattice_angstrom": [[-6.409, 4.532, 0.0], [-3.205, -9.064, 0.0], [2.269, 0.763, 35.031]], "species": ["P", "P", "P", "W", "W", "W", "W", "W", "W", "P", "P", "P", "P", "P", "P", "P", "P", "P", "B", "B", "P", "P", "P", "B", "B", "B", "P", "B", "P", "B", "B", "P", "P", "P", "B", "B", "P", "B", "P", "P", "P", "B", "B", "B", "P", "B", "P", "B", "P", "B", "P", "B", "P", "B", "P", "B", "P", "B", "P", "B", "P", "B", "P", "B", "P", "B", "P", "B", "P", "B", "P", "B", "P", "B", "P", "B", "P", "B", "P", "B", "P", "B", "P", "B", "P", "B", "P", "B", "P", "B", "P", "B", "P", "B", "P", "B", "P", "B", "P", "B", "P", "B", "P", "B", "P", "B", "P", "B", "P", "B", "P", "B", "P", "B", "P", "B", "P", "B", "P", "B", "P", "B", "P", "B", "P", "B", "P", "P", "B", "P", "B", "B", "P", "P", "B", "P", "B", "B", "P", "P", "B", "B", "P", "B", "P", "B", "P", "P", "P", "B", "B", "P", "B", "P", "B", "P", "P", "P", "P", "P", "P", "P", "P", "P", "P", "W", "W", "W", "W", "W", "W", "P", "P", "P", "P", "P", "P", "P", "P", "P", "P", "P", "P", "W", "W", "W", "W", "W", "W", "P", "P", "P", "P", "P", "P", "P", "P", "P"], "cartesian_positions_angstrom": [[-7.5, -0.41, -14.526], [-6.351, 2.484, -14.457], [-8.432, -3.51, -14.447], [-2.364, -2.697, -14.08], [-1.129, 0.17, -14.076], [-3.296, -5.892, -14.066], [-6.209, -4.577, -13.868], [-5.27, -1.352, -13.766], [-4.108, 1.523, -13.553], [-4.422, -3.368, -12.814], [-5.1, -6.98, -12.716], [-3.237, -0.582, -12.604], [-7.349, 1.668, -12.176], [-7.467, -5.477, -12.099], [-6.461, 3.845, -12.052], [-6.601, -0.602, -12.002], [-2.282, -5.941, -11.78], [-4.746, -3.659, -10.599], [-3.19, -0.006, -10.564], [-6.583, -4.542, -10.526], [-4.889, -7.827, -10.47], [-4.782, 1.125, -10.482], [-8.116, -3.235, -10.372], [-3.299, -8.895, -10.345], [-3.055, -4.706, -10.365], [-6.342, 0.003, -10.212], [-1.546, -3.462, -10.18], [-4.762, -2.358, -8.918], [-3.206, -1.146, -8.924], [-4.806, 2.286, -8.861], [-4.854, -6.732, -8.843], [-6.461, -5.609, -8.834], [-6.412, 3.442, -8.827], [-6.35, -1.212, -8.766], [-1.603, -2.212, -8.756], [-8.001, -2.261, -8.722], [-3.187, -5.69, -8.727], [-3.223, -0.005, -7.273], [-4.789, -3.412, -7.241], [-1.626, 1.14, -7.251], [-4.811, 1.144, -7.241], [-6.41, -4.524, -7.211], [-3.212, -9.056, -7.21], [-6.382, -0.022, -7.193], [-1.588, -3.404, -7.192], [-3.199, -4.532, -7.174], [-8.009, -3.411, -7.17], [-4.803, -2.268, -5.624], [-6.406, -5.664, -5.613], [-4.806, 2.268, -5.62], [-6.401, -1.135, -5.594], [-1.602, -2.267, -5.603], [-3.207, -5.672, -5.592], [-4.815, -6.806, -5.62], [-3.208, -1.13, -5.636], [-8.009, -2.262, -5.593], [-6.416, 3.401, -5.608], [-3.205, 0.0, -4.006], [-4.807, -3.399, -4.006], [-6.409, -4.532, -4.006], [-4.807, 1.133, -4.006], [0.0, 0.0, -4.006], [-1.602, -3.399, -4.006], [-3.205, -4.532, -4.006], [-1.602, 1.133, -4.006], [-6.409, 0.0, -4.006], [-8.012, -3.399, -4.006], [-4.807, -6.798, -2.403], [-3.205, -1.133, -2.403], [-4.807, -2.266, -2.403], [-6.409, -5.665, -2.403], [-8.012, -2.266, -2.403], [-6.409, 3.399, -2.403], [-1.602, -2.266, -2.403], [-3.205, -5.665, -2.403], [-4.807, 2.266, -2.403], [-6.409, -1.133, -2.403], [-3.205, -4.532, -0.801], [-1.602, 1.133, -0.801], [-3.205, 0.0, -0.801], [-4.807, -3.399, -0.801], [-6.409, 0.0, -0.801], [-8.012, -3.399, -0.801], [0.0, 0.0, -0.801], [-1.602, -3.399, -0.801], [-6.409, -4.532, -0.801], [-4.807, 1.133, -0.801], [-1.602, -2.266, 0.801], [-3.205, -5.665, 0.801], [-4.807, -6.798, 0.801], [-3.205, -1.133, 0.801], [-4.807, 2.266, 0.801], [-6.409, -1.133, 0.801], [-8.012, -2.266, 0.801], [-6.409, 3.399, 0.801], [-4.807, -2.266, 0.801], [-6.409, -5.665, 0.801], [0.0, 0.0, 2.403], [-1.602, -3.399, 2.403], [-3.205, -4.532, 2.403], [-1.602, 1.133, 2.403], [-6.409, -4.532, 2.403], [-4.807, 1.133, 2.403], [-6.409, 0.0, 2.403], [-8.012, -3.399, 2.403], [-3.205, 0.0, 2.403], [-4.807, -3.399, 2.403], [-8.012, -2.266, 4.006], [-6.409, 3.399, 4.006], [-1.602, -2.266, 4.006], [-3.205, -5.665, 4.006], [-4.807, -2.266, 4.006], [-6.409, -5.665, 4.006], [-4.807, 2.266, 4.006], [-6.409, -1.133, 4.006], [-4.807, -6.798, 4.006], [-3.205, -1.133, 4.006], [-6.413, -0.006, 5.634], [-8.004, -3.398, 5.592], [0.011, 0.004, 5.585], [-1.601, -3.402, 5.606], [-3.208, -0.002, 5.62], [-4.808, -3.39, 5.606], [-6.408, -4.538, 5.613], [-4.814, 1.129, 5.63], [-3.207, -4.528, 5.586], [-1.6, 1.127, 5.615], [-6.421, 3.406, 7.163], [-1.592, -2.264, 7.193], [-3.193, -5.665, 7.164], [-8.01, -2.272, 7.19], [-4.817, -2.254, 7.216], [-6.411, -5.689, 7.214], [-3.194, -1.131, 7.225], [-4.803, -6.804, 7.233], [-6.422, -1.12, 7.272], [-4.816, 2.25, 7.26], [-3.164, -4.486, 8.698], [-8.027, -3.434, 8.762], [-4.802, -3.424, 8.775], [-0.023, -0.002, 8.763], [-6.426, -4.53, 8.786], [-1.596, -3.275, 8.871], [-3.175, 0.009, 8.848], [-4.795, -7.907, 8.886], [-6.448, 0.016, 8.942], [-4.797, 1.091, 8.92], [-6.424, 3.123, 10.076], [-3.119, -5.644, 10.201], [-8.066, -2.376, 10.353], [-4.79, -2.294, 10.34], [-6.436, -5.645, 10.39], [-4.771, -6.655, 10.48], [-3.19, -1.164, 10.404], [-4.797, 2.266, 10.549], [-6.447, -1.26, 10.536], [-1.285, -1.352, 11.777], [-2.723, -4.372, 11.929], [-4.606, -3.258, 12.003], [-8.325, -3.339, 12.079], [-6.458, -4.413, 12.223], [-4.01, -0.184, 12.21], [-4.642, -7.037, 12.412], [-5.151, 1.647, 12.476], [-6.62, -0.918, 12.982], [-1.176, -3.17, 13.377], [-0.416, 0.093, 13.502], [-2.549, -6.091, 13.627], [-4.326, -1.864, 13.958], [-3.11, 1.098, 14.016], [-5.154, -5.064, 14.116], [-2.123, -1.071, 14.71], [-3.121, -3.928, 14.765], [-4.217, -7.158, 14.984], [-5.82, -3.055, 15.494], [-4.765, 0.023, 15.542], [-6.896, -6.031, 15.47], [-7.758, -2.12, 15.737], [-6.693, 0.968, 15.701], [-5.624, 3.983, 15.68], [-3.134, -4.036, 16.92], [-2.08, -1.039, 16.886], [-4.193, -7.102, 17.074], [-5.441, -4.882, 17.2], [-4.393, -1.83, 17.179], [-3.311, 1.192, 17.185], [-7.38, -0.559, 17.646], [-6.319, 2.49, 17.651], [-8.409, -3.608, 17.687], [-6.239, -2.79, 18.423], [-5.241, 0.305, 18.368], [-7.341, -5.803, 18.417], [-2.419, -6.232, 19.293], [-1.48, -3.212, 19.329], [-0.372, -0.141, 19.295], [-4.4, -5.371, 19.451], [-3.436, -2.197, 19.415], [-2.3, 0.83, 19.459]]}}, {"contact_face": "(021)", "contact_strains_percent": [4.4, -2.7], "area_angstrom2": 72.6, "formula": "B73P113W18", "electron_barrier_eV": 1.09, "hole_barrier_eV": 0.86, "interface_energy_J_per_m2": 2.15, "rough_electron_barriers_at_the_semiconductors_upper_and_lower_faces_from_the_field_in_its_middle_eV": [1.01, 1.16], "k_mesh": [4, 4, 1], "largest_force_eV_per_angstrom": 0.076, "relaxation_settled": true, "thickest_mixed_layer_angstrom": 0.0, "contact_atoms": 56, "contact_atoms_over_3.6_angstrom_from_the_semiconductors": 34, "structure_from_the_learned_potential": {"lattice_angstrom": [[-6.409, 4.532, 0.0], [-3.205, -9.064, 0.0], [0.472, 4.761, 35.935]], "species": ["P", "P", "P", "W", "W", "W", "W", "W", "W", "P", "P", "P", "P", "P", "P", "P", "P", "P", "P", "B", "B", "B", "P", "P", "B", "P", "B", "P", "B", "P", "P", "B", "P", "B", "B", "P", "P", "B", "P", "B", "P", "B", "B", "P", "P", "B", "B", "P", "B", "P", "B", "P", "B", "P", "B", "P", "B", "P", "B", "P", "B", "P", "B", "P", "B", "P", "B", "P", "B", "P", "B", "P", "B", "P", "B", "P", "B", "P", "B", "P", "B", "P", "B", "P", "B", "P", "B", "P", "B", "P", "B", "P", "B", "P", "B", "P", "B", "P", "B", "P", "B", "P", "B", "P", "B", "P", "B", "P", "B", "P", "B", "P", "B", "P", "B", "P", "B", "P", "B", "P", "B", "P", "B", "P", "B", "P", "P", "B", "B", "P", "P", "B", "B", "B", "P", "P", "P", "B", "P", "B", "P", "B", "P", "P", "B", "B", "P", "B", "P", "B", "B", "B", "P", "B", "P", "P", "B", "P", "P", "P", "B", "B", "B", "P", "P", "P", "P", "P", "P", "P", "P", "W", "W", "W", "W", "W", "W", "P", "P", "P", "P", "P", "P", "P", "P", "P", "P", "P", "P", "W", "W", "W", "W", "W", "W", "P", "P", "P", "P", "P", "P", "P", "P", "P"], "cartesian_positions_angstrom": [[-8.414, -5.38, -14.431], [-7.348, -2.389, -14.4], [-6.306, 0.616, -14.315], [-6.12, -4.546, -14.192], [-3.994, 1.37, -14.124], [-5.041, -1.579, -14.042], [-1.02, 0.036, -13.684], [-3.101, -5.893, -13.612], [-2.071, -2.81, -13.514], [-4.178, -3.748, -12.826], [-3.162, -0.606, -12.592], [-4.798, -6.992, -12.322], [-4.804, 2.204, -12.061], [-6.4, -5.458, -11.993], [-6.702, 3.21, -11.804], [-8.153, -1.97, -11.846], [-6.043, -1.462, -11.773], [-1.364, -3.163, -10.824], [-5.036, -3.14, -10.62], [-3.165, -0.024, -10.533], [-6.329, 0.0, -10.46], [-6.425, -4.458, -10.35], [-1.586, 1.099, -10.339], [-8.108, -3.464, -10.315], [-0.051, -0.063, -10.303], [-4.732, 1.052, -10.266], [-1.588, -2.3, -8.926], [-3.177, -1.164, -8.914], [-4.806, -2.237, -8.85], [-3.21, -5.606, -8.885], [-6.438, -1.107, -8.808], [-4.786, -6.758, -8.805], [-6.385, -5.629, -8.777], [-8.058, -2.243, -8.765], [-4.774, 2.288, -8.754], [-6.408, 3.37, -8.733], [-1.614, -3.414, -7.277], [-3.182, -0.018, -7.257], [-4.797, -3.392, -7.243], [-3.21, -4.542, -7.247], [-4.802, -7.925, -7.213], [-6.412, 0.009, -7.209], [-6.405, -4.509, -7.188], [-4.786, 1.118, -7.19], [-8.014, -3.388, -7.181], [-3.202, -9.063, -7.172], [-4.803, -2.263, -5.626], [-6.401, -5.66, -5.601], [-4.796, 2.267, -5.599], [-6.408, -1.129, -5.609], [-1.602, -2.275, -5.64], [-3.205, -5.653, -5.618], [-4.804, -6.794, -5.606], [-3.197, -1.137, -5.63], [-8.014, -2.254, -5.594], [-6.41, 3.391, -5.595], [-3.205, 0.0, -4.006], [-4.807, -3.399, -4.006], [-6.409, -4.532, -4.006], [-4.807, 1.133, -4.006], [0.0, 0.0, -4.006], [-1.602, -3.399, -4.006], [-3.205, -4.532, -4.006], [-1.602, 1.133, -4.006], [-6.409, 0.0, -4.006], [-8.012, -3.399, -4.006], [-4.807, -6.798, -2.403], [-3.205, -1.133, -2.403], [-4.807, -2.266, -2.403], [-6.409, -5.665, -2.403], [-8.012, -2.266, -2.403], [-6.409, 3.399, -2.403], [-1.602, -2.266, -2.403], [-3.205, -5.665, -2.403], [-4.807, 2.266, -2.403], [-6.409, -1.133, -2.403], [-3.205, -4.532, -0.801], [-1.602, 1.133, -0.801], [-3.205, 0.0, -0.801], [-4.807, -3.399, -0.801], [-6.409, 0.0, -0.801], [-8.012, -3.399, -0.801], [0.0, 0.0, -0.801], [-1.602, -3.399, -0.801], [-6.409, -4.532, -0.801], [-4.807, 1.133, -0.801], [-1.602, -2.266, 0.801], [-3.205, -5.665, 0.801], [-4.807, -6.798, 0.801], [-3.205, -1.133, 0.801], [-4.807, 2.266, 0.801], [-6.409, -1.133, 0.801], [-8.012, -2.266, 0.801], [-6.409, 3.399, 0.801], [-4.807, -2.266, 0.801], [-6.409, -5.665, 0.801], [0.0, 0.0, 2.403], [-1.602, -3.399, 2.403], [-3.205, -4.532, 2.403], [-1.602, 1.133, 2.403], [-6.409, -4.532, 2.403], [-4.807, 1.133, 2.403], [-6.409, 0.0, 2.403], [-8.012, -3.399, 2.403], [-3.205, 0.0, 2.403], [-4.807, -3.399, 2.403], [-8.012, -2.266, 4.006], [-6.409, 3.399, 4.006], [-1.602, -2.266, 4.006], [-3.205, -5.665, 4.006], [-4.807, -2.266, 4.006], [-6.409, -5.665, 4.006], [-4.807, 2.266, 4.006], [-6.409, -1.133, 4.006], [-4.807, -6.798, 4.006], [-3.205, -1.133, 4.006], [-6.41, -0.006, 5.624], [-8.015, -3.396, 5.617], [-0.003, -0.002, 5.614], [-1.6, -3.402, 5.618], [-3.208, -0.002, 5.593], [-4.814, -3.402, 5.617], [-6.415, -4.533, 5.615], [-4.81, 1.131, 5.612], [-3.206, -4.53, 5.619], [-1.604, 1.132, 5.596], [-3.213, -1.145, 7.176], [-4.81, -6.797, 7.186], [-4.81, 2.262, 7.217], [-6.409, 3.392, 7.219], [-6.416, -5.668, 7.22], [-4.817, -2.272, 7.226], [-1.605, -2.273, 7.228], [-8.016, -2.264, 7.228], [-3.21, -5.662, 7.232], [-6.412, -1.133, 7.244], [-1.609, 1.112, 8.752], [-3.218, -0.014, 8.746], [-4.803, 1.134, 8.826], [-3.207, -9.077, 8.828], [-8.016, -3.398, 8.837], [-6.414, -4.542, 8.835], [-1.598, -3.415, 8.848], [-4.839, -3.398, 8.849], [-3.223, -4.51, 8.851], [-6.405, -0.0, 8.866], [-3.236, -1.194, 10.282], [-4.812, -6.826, 10.33], [-3.235, -5.708, 10.415], [-4.771, 2.284, 10.432], [-1.642, -2.263, 10.429], [-8.017, -2.231, 10.437], [-6.396, 3.369, 10.448], [-4.837, -2.27, 10.457], [-6.388, -5.657, 10.463], [-6.433, -1.095, 10.527], [-3.204, -0.074, 11.764], [-1.587, 0.98, 11.788], [-7.969, -3.416, 11.967], [-4.72, 1.12, 12.005], [-6.414, -4.529, 12.066], [-9.511, -4.589, 12.072], [-6.415, 0.17, 12.085], [-1.61, -3.247, 12.181], [-4.982, -3.252, 12.206], [-3.259, -4.668, 12.476], [-3.202, -0.949, 13.479], [-5.293, -6.966, 13.521], [-5.79, 3.655, 13.897], [-7.713, -2.637, 13.997], [-6.49, 0.197, 14.083], [-5.299, -1.929, 14.414], [-6.533, -4.926, 14.459], [-4.266, 1.26, 14.499], [-3.513, -6.015, 14.846], [-2.347, -2.958, 14.824], [-1.509, 0.087, 15.074], [-4.526, -3.896, 15.572], [-3.607, -0.814, 15.853], [-5.679, -6.792, 15.884], [-3.02, -7.91, 16.476], [-0.906, -1.908, 16.442], [-1.922, -4.912, 16.433], [-7.484, -4.322, 16.695], [-5.339, 1.75, 16.721], [-6.381, -1.34, 16.71], [-5.674, -6.854, 18.0], [-3.55, -0.872, 17.983], [-4.597, -3.889, 17.782], [-3.372, -6.076, 18.135], [-1.264, -0.015, 18.149], [-2.315, -3.071, 18.125], [-4.692, 3.234, 18.639], [-5.73, 0.187, 18.607], [-6.795, -2.865, 18.621], [-8.979, -3.653, 19.424], [-6.85, 2.414, 19.365], [-7.883, -0.639, 19.352], [-6.326, -4.765, 20.219], [-4.18, 1.342, 20.196], [-5.256, -1.732, 20.264], [-4.382, -5.692, 20.455], [-2.197, 0.486, 20.487], [-3.284, -2.629, 20.458]]}, "structure_relaxed_in_r2scan": {"lattice_angstrom": [[-6.409, 4.532, 0.0], [-3.205, -9.064, 0.0], [0.506, 4.735, 35.929]], "species": ["P", "P", "P", "W", "W", "W", "W", "W", "W", "P", "P", "P", "P", "P", "P", "P", "P", "P", "P", "B", "B", "B", "P", "P", "B", "P", "B", "P", "B", "P", "P", "B", "P", "B", "B", "P", "P", "B", "P", "B", "P", "B", "B", "P", "P", "B", "B", "P", "B", "P", "B", "P", "B", "P", "B", "P", "B", "P", "B", "P", "B", "P", "B", "P", "B", "P", "B", "P", "B", "P", "B", "P", "B", "P", "B", "P", "B", "P", "B", "P", "B", "P", "B", "P", "B", "P", "B", "P", "B", "P", "B", "P", "B", "P", "B", "P", "B", "P", "B", "P", "B", "P", "B", "P", "B", "P", "B", "P", "B", "P", "B", "P", "B", "P", "B", "P", "B", "P", "B", "P", "B", "P", "B", "P", "B", "P", "P", "B", "B", "P", "P", "B", "B", "B", "P", "P", "P", "B", "P", "B", "P", "B", "P", "P", "B", "B", "P", "B", "P", "B", "B", "B", "P", "B", "P", "P", "B", "P", "P", "P", "B", "B", "B", "P", "P", "P", "P", "P", "P", "P", "P", "W", "W", "W", "W", "W", "W", "P", "P", "P", "P", "P", "P", "P", "P", "P", "P", "P", "P", "W", "W", "W", "W", "W", "W", "P", "P", "P", "P", "P", "P", "P", "P", "P"], "cartesian_positions_angstrom": [[-8.433, -5.379, -14.438], [-7.353, -2.426, -14.42], [-6.305, 0.622, -14.287], [-6.126, -4.583, -14.168], [-3.964, 1.42, -14.097], [-5.052, -1.589, -14.035], [-1.021, 0.06, -13.673], [-3.107, -5.9, -13.632], [-2.067, -2.824, -13.524], [-4.159, -3.766, -12.837], [-3.135, -0.64, -12.595], [-4.879, -6.984, -12.421], [-4.824, 2.218, -12.035], [-6.446, -5.431, -11.974], [-6.711, 3.255, -11.8], [-8.204, -1.94, -11.834], [-6.065, -1.456, -11.775], [-1.37, -3.156, -10.8], [-5.057, -3.136, -10.604], [-3.171, -0.038, -10.539], [-6.336, 0.008, -10.445], [-6.444, -4.45, -10.331], [-1.604, 1.099, -10.368], [-8.113, -3.458, -10.308], [-0.054, -0.05, -10.288], [-4.732, 1.049, -10.26], [-1.589, -2.301, -8.926], [-3.18, -1.164, -8.904], [-4.801, -2.238, -8.843], [-3.216, -5.595, -8.906], [-6.44, -1.117, -8.81], [-4.793, -6.763, -8.82], [-6.393, -5.638, -8.776], [-8.063, -2.248, -8.762], [-4.785, 2.281, -8.753], [-6.416, 3.373, -8.731], [-1.62, -3.416, -7.274], [-3.184, -0.014, -7.252], [-4.798, -3.397, -7.236], [-3.214, -4.554, -7.244], [-4.802, -7.92, -7.221], [-6.416, 0.005, -7.209], [-6.405, -4.518, -7.188], [-4.792, 1.117, -7.186], [-8.01, -3.392, -7.18], [-3.204, -9.059, -7.17], [-4.806, -2.263, -5.623], [-6.402, -5.661, -5.6], [-4.8, 2.267, -5.598], [-6.411, -1.13, -5.607], [-1.603, -2.275, -5.639], [-3.206, -5.652, -5.617], [-4.805, -6.795, -5.607], [-3.2, -1.138, -5.629], [-8.016, -2.257, -5.595], [-6.413, 3.394, -5.594], [-3.205, 0.0, -4.006], [-4.807, -3.399, -4.006], [-6.409, -4.532, -4.006], [-4.807, 1.133, -4.006], [0.0, 0.0, -4.006], [-1.602, -3.399, -4.006], [-3.205, -4.532, -4.006], [-1.602, 1.133, -4.006], [-6.409, 0.0, -4.006], [-8.012, -3.399, -4.006], [-4.807, -6.798, -2.403], [-3.205, -1.133, -2.403], [-4.807, -2.266, -2.403], [-6.409, -5.665, -2.403], [-8.012, -2.266, -2.403], [-6.409, 3.399, -2.403], [-1.602, -2.266, -2.403], [-3.205, -5.665, -2.403], [-4.807, 2.266, -2.403], [-6.409, -1.133, -2.403], [-3.205, -4.532, -0.801], [-1.602, 1.133, -0.801], [-3.205, 0.0, -0.801], [-4.807, -3.399, -0.801], [-6.409, 0.0, -0.801], [-8.012, -3.399, -0.801], [0.0, 0.0, -0.801], [-1.602, -3.399, -0.801], [-6.409, -4.532, -0.801], [-4.807, 1.133, -0.801], [-1.602, -2.266, 0.801], [-3.205, -5.665, 0.801], [-4.807, -6.798, 0.801], [-3.205, -1.133, 0.801], [-4.807, 2.266, 0.801], [-6.409, -1.133, 0.801], [-8.012, -2.266, 0.801], [-6.409, 3.399, 0.801], [-4.807, -2.266, 0.801], [-6.409, -5.665, 0.801], [0.0, 0.0, 2.403], [-1.602, -3.399, 2.403], [-3.205, -4.532, 2.403], [-1.602, 1.133, 2.403], [-6.409, -4.532, 2.403], [-4.807, 1.133, 2.403], [-6.409, 0.0, 2.403], [-8.012, -3.399, 2.403], [-3.205, 0.0, 2.403], [-4.807, -3.399, 2.403], [-8.012, -2.266, 4.006], [-6.409, 3.399, 4.006], [-1.602, -2.266, 4.006], [-3.205, -5.665, 4.006], [-4.807, -2.266, 4.006], [-6.409, -5.665, 4.006], [-4.807, 2.266, 4.006], [-6.409, -1.133, 4.006], [-4.807, -6.798, 4.006], [-3.205, -1.133, 4.006], [-6.407, -0.002, 5.621], [-8.01, -3.396, 5.614], [0.002, 0.001, 5.612], [-1.599, -3.399, 5.616], [-3.202, -0.0, 5.592], [-4.811, -3.399, 5.615], [-6.41, -4.534, 5.613], [-4.805, 1.133, 5.611], [-3.204, -4.53, 5.617], [-1.6, 1.134, 5.594], [-3.21, -1.14, 7.175], [-4.802, -6.797, 7.185], [-4.806, 2.265, 7.218], [-6.405, 3.394, 7.217], [-6.409, -5.666, 7.219], [-4.812, -2.273, 7.223], [-1.601, -2.271, 7.226], [-8.008, -2.267, 7.226], [-3.202, -5.663, 7.226], [-6.406, -1.132, 7.239], [-1.603, 1.121, 8.755], [-3.212, -0.001, 8.742], [-4.799, 1.144, 8.83], [-3.202, -9.07, 8.826], [-8.008, -3.398, 8.832], [-6.407, -4.541, 8.834], [-1.591, -3.413, 8.842], [-4.828, -3.4, 8.842], [-3.213, -4.514, 8.844], [-6.397, 0.001, 8.86], [-3.223, -1.183, 10.274], [-4.805, -6.818, 10.329], [-3.228, -5.702, 10.409], [-4.766, 2.291, 10.444], [-1.633, -2.255, 10.413], [-8.01, -2.232, 10.43], [-6.391, 3.389, 10.457], [-4.817, -2.273, 10.444], [-6.38, -5.648, 10.461], [-6.421, -1.097, 10.512], [-3.193, -0.063, 11.758], [-1.589, 1.002, 11.803], [-7.964, -3.408, 11.967], [-4.727, 1.11, 12.007], [-6.399, -4.508, 12.064], [-9.506, -4.565, 12.096], [-6.423, 0.168, 12.073], [-1.606, -3.242, 12.138], [-4.975, -3.22, 12.201], [-3.248, -4.644, 12.478], [-3.195, -0.956, 13.471], [-5.334, -6.859, 13.5], [-5.74, 3.646, 13.922], [-7.676, -2.613, 13.994], [-6.496, 0.205, 14.08], [-5.258, -1.91, 14.409], [-6.482, -4.86, 14.489], [-4.243, 1.235, 14.497], [-3.49, -5.999, 14.838], [-2.269, -3.028, 14.826], [-1.474, 0.085, 15.066], [-4.521, -3.858, 15.58], [-3.57, -0.796, 15.856], [-5.661, -6.767, 15.859], [-2.999, -7.884, 16.474], [-0.884, -1.907, 16.436], [-1.903, -4.902, 16.448], [-7.472, -4.319, 16.694], [-5.321, 1.744, 16.708], [-6.364, -1.344, 16.699], [-5.676, -6.843, 17.969], [-3.532, -0.857, 17.978], [-4.593, -3.864, 17.785], [-3.358, -6.074, 18.147], [-1.219, -0.018, 18.151], [-2.286, -3.074, 18.128], [-4.677, 3.247, 18.641], [-5.708, 0.197, 18.597], [-6.792, -2.837, 18.632], [-8.968, -3.645, 19.451], [-6.818, 2.375, 19.366], [-7.864, -0.636, 19.355], [-6.328, -4.758, 20.252], [-4.178, 1.335, 20.204], [-5.225, -1.749, 20.265], [-4.393, -5.688, 20.466], [-2.196, 0.49, 20.487], [-3.266, -2.624, 20.435]]}}], "notes_on_the_results": {"notes": ["the search could add or remove atoms at the chemical potentials given, as if from a reservoir, and the interface energy includes what that gained; had the two crystals been their only source, with pure elements left over, the same cells would give 2.33 J/m², or less if those elements reacted in turn"]}, "run_times": ["structure search with the learned potential PET-MAD, 2 runs (198 to 204 atoms): 1,025 to 1,042 s each on 16 vCPUs (AMD EPYC).", "r²SCAN relaxation in our DFT code, 2 runs (198 to 204 atoms): 262 to 481 s each on 16 vCPUs (AMD EPYC).", "r²SCAN single point in our DFT code (198 atoms): 1,132 s on 16 vCPUs (AMD EPYC).", "r²SCAN single point in our DFT code (204 atoms): 147 s on 16 vCPUs (AMD EPYC)."]}